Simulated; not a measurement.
{"formula": "MnPtGa", "space_group": "P6_3/mmc", "property": "relaxed structure and ground state", "method": {"name": "rVV10", "program": "VASP 6.6.1", "in_general": "The crystal is relaxed with density functional theory in VASP, a plane-wave PAW code, using rVV10, a nonlocal van der Waals functional, with spin. DFT starts from a learned potential's guess (PET-MAD or PET-OMat) where that lies near the starting structure, and from the starting structure too where the guess goes far. A few collinear magnetic orders are tried wherever a moment survives, and the relaxation keeps the starting symmetry unless such an order lowers it. All this is at 0 K, for perfectly ordered crystals, without zero-point energy, spin–orbit coupling or a Hubbard U. VASP gives the energies, forces and stresses, and our own optimiser moves the atoms and the cell, with the stress corrected for the finite cutoff.", "caveats": ["This functional's exchange is a GGA's, which makes a magnetic insulator's gap far too narrow, or closes it. In our test rev-vdW-DF2 gave NiCl₂ 1.0 eV, where HSE06 gave 4.2."]}, "notes": ["This functional's exchange is a GGA's, which makes a magnetic insulator's gap far too narrow, or closes it. In our test rev-vdW-DF2 gave NiCl₂ 1.0 eV, where HSE06 gave 4.2."], "values": {"volume_Å3_per_atom": 15.4, "density_g_per_cm3": 11.49, "formation_energy_eV_per_atom": -0.351, "band_gap_eV": 0.0, "magnetic_order": "antiferromagnetic", "net_spin_moment_μB_per_formula_unit": 0.0, "largest_atomic_spin_moment_μB": 3.57}, "structure": {"cell": {"a": 4.379, "c": 5.565}, "sites": [["Mn", "2a", 0, 0, 0], ["Pt", "2c", "1/3", "2/3", 0.25], ["Ga", "2d", "1/3", "2/3", 0.75]], "relaxed_in": "rVV10", "starting_structure": "a measured one from the Crystallography Open Database", "before_relaxation": {"space_group": "P6_3/mmc", "cell": {"a": 4.328, "c": 5.576}, "sites": [["Mn", "2a", 0, 0, 0], ["Pt", "2c", "1/3", "2/3", 0.25], ["Ga", "2d", "1/3", "2/3", 0.75]]}}, "measured": ["Measured at an unlisted temperature: a = 4.328 Å and c = 5.576 Å (Journal of the Less-Common Metals 99, 125, 1984; COD 1523336). The relaxed volume is 2.2% larger."], "notes_on_the_results": {"notes": ["Relaxed MnPtGa: space group P6_3/mmc, 6 atoms in the primitive cell, 15.40 Å³ per atom, 11.49 g/cm³", "Neighbours: Mn has 2 Mn at 2.78 Å, 6 Ga at 2.89 Å and 6 Pt at 2.89 Å. Pt has 5 Ga (3 at 2.53 and 2 at 2.78 Å) and 6 Mn at 2.89 Å. Ga has 5 Pt (3 at 2.53 and 2 at 2.78 Å) and 6 Mn at 2.89 Å. The shortest Pt–Pt distance is 3.76 Å and Ga–Ga 3.76 Å.", "Formation energy: −0.351 eV per atom, from antiferromagnetic γ-Mn (space group I4/mmm, not its usual form), fcc Pt (space group Fm-3m) and α-Ga (space group Cmce).", "Magnetism: antiferromagnetic, with no net moment. Spins are opposed in all of the Mn–Mn pairs at 2.78 Å. The spins form alternating (001) layers, 2.8 Å apart. The moments within atomic spheres, whose radii are about 0.4 of each atom's shortest bond and so grow with it, are Mn ±3.57 μB.", "This is the lowest state found from seven collinear starts. On the structure relaxed from parallel spins, rougher runs with fewer k-points give the states these energies in meV per Mn, by the share of Mn–Mn pairs that are opposed: parallel, 0; this order (all at 2.74 Å and none at 4.39 Å), +2.7; half at 2.74 Å and none at 4.39 Å, +4.9; none at 2.74 Å and 1/3 at 4.39 Å, +9.2. With each relaxed and with the full k-points, this state lies 12.3 meV per Mn below parallel spins. The list leaves out further states, from +42 up.", "This order ends lower than in the list, after a relaxation that strains the crystal by up to 1.5%.", "Band gap (rVV10): none, so it is a metal. The density of states at the Fermi level, averaged over about 0.1 eV, is 0.56 per eV per atom."]}, "run_times": {"this_calculation": ["VASP, rVV10 single point, 10 runs (spin-polarised): from 39 s (6 atoms, 100 k-points, light settings) to 5.2 min (12 atoms, 192 k-points, light settings) on 16 vCPUs, summing to 24 min.", "VASP, rVV10 single point (24 atoms, 96 k-points, spin-polarised, light settings): 9.4 min on 32 vCPUs (AMD EPYC).", "The learned potential PET-OMat, finite-difference Hessian to precondition DFT's relaxation, 4 runs: from 9 s to 10 s (both of those: 6 atoms) on 4 vCPUs (AMD EPYC), summing to 37 s.", "VASP, rVV10 relaxation, 4 runs (spin-polarised): from 3.6 min (6 atoms, 294 k-points, 3 steps) to 12 min (12 atoms, 120 k-points, 5 steps) on 16 vCPUs (AMD EPYC), summing to 23 min.", "VASP, rVV10 single point with band energies (6 atoms, 567 k-points, bands at 162 k-points, spin-polarised): 3.1 min on 16 vCPUs (AMD EPYC).", "Together these used 18 vCPU-hours."]}}